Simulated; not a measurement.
{"compound": "Al2(C8H5F3NO)2(OtBu)4", "formula": "C32H46Al2F6N2O6", "g_per_mol": 722.7, "ligands_with_charges_guessed_from_their_bond_lengths": {"C8H5F3NO": "[O-]C(=Cc1ccccn1)C(F)(F)F, bound by 1 N and 1 O", "OtBu": "CC(C)(C)[O-], bound 2 by 1 O, 2 by 1 O to 2 metal atoms"}, "crystal": "The start is a measured structure (at 293 K, Czympiel et al., 2015, doi:10.1021/ic502549m; COD 4341945). As it's used here, it's in P2_1/c and is made of molecules, with 4 C32H46Al2F6N2O6 in a primitive cell.", "method": "Plane-wave PAW DFT in VASP 6.6.1, at 520 eV, without spin–orbit coupling. rev-vdW-DF2 relaxed the crystal, with its cell and in its starting symmetry unless a mode at Γ proved clearly unstable, and the free molecule. r²SCAN-D4, r²SCAN+rVV10 and, in all but the dearest crystals, PBE0-D4 are single points on those structures. The compound is taken to stay this crystal and to evaporate whole: melting, other crystal forms, the loss of a ligand and decomposition weren't calculated, so a value doesn't show that it can be sublimed. Each molecule is in a cube that keeps it over 9 Å from its images, with a dipole correction. The crystal's k-mesh is 2×1×1 for its energies, in a primitive cell of 10.6×17.0×19.9 Å, and repeats over at least 10.5 Å for its relaxation. PBE0's exact exchange is cut off at 7 Å in both phases. No larger or smaller molecule was tried in the vapour. Its vibrations weren't calculated, so it has no vapour pressure, and the crystal's stability is untested.", "known_errors": ["In a check against measurements, rev-vdW-DF2 met our marks for enthalpies and temperatures, but missed our mark for changes between like compounds. They're mostly halides, carbonyls, cyclopentadienyls and β-diketonates, with no amide or alkoxide. Some vibrations, single points and gases' shapes were redone after its first scores.", "On 69 measured crystals the enthalpy's mean error was 13% in rev-vdW-DF2, 13% in r²SCAN-D4, 19% in r²SCAN+rVV10 and 11% in PBE0-D4, with biases of +8%, +3%, +17% and +3%. Part of that is the measurements', as two of one compound differ by 13% on average, in the 39 that have several. In rev-vdW-DF2 the change between 92 like pairs was off by 14 kJ/mol (81% of its mean size), with the right sign in 40 of the 53 changes of 10 kJ/mol or more.", "On 29, the kelvins at which a measured pressure is reached were off by 8%, 12%, 8% and 12%, in that order of methods, and the pressures by a mean 1.0, 1.6, 1.0 and 1.7 powers of ten. For the 16 metal-organics, hypothetical packings included, log10 of the calculated pressure over the measured one averaged +1.2, +1.9, +0.1 and +2.4, and 9 M(acac)3's entropies of sublimation were 12 to 20% too high, which r²SCAN+rVV10's high enthalpies offset.", "Hypothetical packings were off by 24% in 25 enthalpies and 15% in 6 temperatures, in rev-vdW-DF2. The worst temperature, ZrBr4's, was off by -44%.", "A second DFT program, our DFT code, repeated 44 early crystals' static energies on the same structures. It differed by a mean 1.5% in r²SCAN+rVV10, but was always lower in rev-vdW-DF2: by 4 to 7% for compounds with carbon, and by up to 18% for halides.", "In small crystals, 680 eV (six tested) or finer grids (five) moved the static energies by 0.6% at most. Another 3 Å on the least vacuum and the mesh's least repeat (eleven) moved them by up to 0.3%, or 2% in SbI3. A larger cell for the vibrations moved six crystals' entropies by up to 1.6%, and their lowest optical modes by up to 7%, but in 39 whose first cell had forces of over 0.04 eV/Å it moved the entropy by up to 6%, and in 17 of those a low mode by 10 to 58%. ", "For a random 30 early molecules of over 35 atoms, a longer search of the gas's shapes, from another seed, gained at most 0.6 kJ/mol (0.3% of the static energy). "], "spin": {"net_unpaired_electrons": "0", "about": "No other spin of the crystal's own molecule was calculated."}, "sublimation": [{"change": "Al2(C8H5F3NO)2(OtBu)4, crystal → Al2(C8H5F3NO)2(OtBu)4, gas", "static_energy_kJ_per_mol": {"rev-vdW-DF2": 166.2, "r²SCAN-D4": 149.2, "r²SCAN+rVV10": 178.1, "PBE0-D4": 139.4, "range": "38.7 kJ/mol, 24% of their mean size"}, "enthalpy_at_298_K_kJ_per_mol_guessed_as_2RT_less": {"rev-vdW-DF2": 161.2, "r²SCAN-D4": 144.3, "r²SCAN+rVV10": 173.1, "PBE0-D4": 134.4, "range": "38.7 kJ/mol, 25% of their mean size"}}], "parts_of_the_first_static_energy_kJ_per_mol": {"parting_the_rigid_molecules_in_rev-vdW-DF2": 173.5, "their_relaxing_in_the_gas_in_rev-vdW-DF2": -7.3, "the_D4_term_of_r²SCAN-D4": 104.2, "the_D4_term_of_PBE0-D4": 156.4}, "in_rev-vdW-DF2": {"mean_bonds_Å": {"measured": {"Al–O": 1.816, "Al–N": 2.095}, "relaxed_crystal": {"Al–O": 1.832, "Al–N": 2.094}, "gas": {"Al–O": 1.833, "Al–N": 2.089}}, "crystal": {"density_g_per_cm3": 1.34, "short_contacts_between_molecules_Å": {"H···H": 2.13, "C···H": 2.78, "F···H": 2.48}, "space_group": "P2_1/c", "hall_symbol": "-P 2ybc", "cell_Å_and_degrees": [10.608, 19.898, 19.892, 90.0, 121.469, 90.0], "fractional_sites": "Al 0.9483 0.6515 0.3388; Al 0.8046 0.7717 0.3494; F 0.7045 0.9626 0.1964; F 0.5207 0.9928 0.2109; F 0.7489 0.9941 0.3126; F 0.6331 0.9305 0.4930; F 0.4838 0.8652 0.3937; F 0.6148 0.8231 0.5127; O 0.8470 0.5861 0.2802; O 0.1373 0.6492 0.3977; O 0.7666 0.8554 0.3008; O 0.7195 0.7947 0.4081; O 0.8664 0.6834 0.3940; O 0.8874 0.7341 0.2919; N 0.5903 0.7416 0.2664; N 0.0006 0.8194 0.4351; C 0.2961 0.6968 0.1834; C 0.2501 0.9025 0.5181; C 0.4129 0.6513 0.2099; C 0.2567 0.8438 0.4816; C 0.3286 0.7647 0.1964; C 0.1201 0.9171 0.5157; C 0.5032 0.8581 0.2373; C 0.8658 0.8905 0.4776; C 0.5565 0.6757 0.2515; C 0.1305 0.8043 0.4414; C 0.4765 0.7870 0.2357; C 0.9956 0.8749 0.4747; C 0.6389 0.8858 0.2642; C 0.7434 0.8505 0.4473; C 0.6518 0.9586 0.2461; C 0.6196 0.8680 0.4614; C 0.9140 0.5158 0.2030; C 0.8245 0.4666 0.2869; C 0.6505 0.5327 0.1657; C 0.2577 0.5399 0.4386; C 0.3132 0.6211 0.3602; C 0.3916 0.6474 0.5003; C 0.9466 0.5826 0.4749; C 0.7174 0.6421 0.4467; C 0.9686 0.6952 0.5347; C 0.9895 0.8207 0.2467; C 0.7319 0.7754 0.1561; C 0.9510 0.7027 0.1957; C 0.8109 0.5264 0.2347; C 0.2723 0.6144 0.4233; C 0.8736 0.6513 0.4626; C 0.8894 0.7590 0.2226; H 0.1816 0.6793 0.1521; H 0.3458 0.9358 0.5489; H 0.3936 0.5975 0.2002; H 0.3572 0.8286 0.4834; H 0.2413 0.8023 0.1754; H 0.1125 0.9609 0.5465; H 0.4064 0.8905 0.2089; H 0.8704 0.9356 0.5100; H 0.6499 0.6411 0.2742; H 0.1329 0.7580 0.4126; H 0.8891 0.4677 0.1709; H 0.0303 0.5146 0.2516; H 0.9007 0.5563 0.1620; H 0.7570 0.4760 0.3133; H 0.9404 0.4598 0.3349; H 0.7862 0.4198 0.2522; H 0.6373 0.5793 0.1327; H 0.5747 0.5345 0.1880; H 0.6193 0.4898 0.1252; H 0.1651 0.5164 0.3856; H 0.2384 0.5345 0.4877; H 0.3595 0.5122 0.4542; H 0.2269 0.5986 0.3043; H 0.3251 0.6746 0.3500; H 0.4182 0.5954 0.3783; H 0.4082 0.7002 0.4901; H 0.4981 0.6209 0.5250; H 0.3585 0.6462 0.5445; H 0.8847 0.5511 0.4218; H 0.9481 0.5565 0.5241; H 0.0614 0.5878 0.4892; H 0.6584 0.6903 0.4338; H 0.7233 0.6195 0.4989; H 0.6538 0.6077 0.3967; H 0.0771 0.7037 0.5414; H 0.9852 0.6694 0.5878; H 0.9159 0.7440 0.5296; H 0.9847 0.8421 0.1943; H 0.1054 0.8072 0.2896; H 0.9535 0.8597 0.2721; H 0.7323 0.7875 0.1022; H 0.6857 0.8185 0.1704; H 0.6593 0.7316 0.1434; H 0.8777 0.6587 0.1768; H 0.0626 0.6880 0.2434; H 0.9582 0.7199 0.1453"}, "gas": {"Al2(C8H5F3NO)2(OtBu)4": {"search": "The learned potential OrbMol-v2 relaxed 40 shaken starts, with any groups turned, and no other isomer tried. DFT relaxed the shape that it has in the crystal's start, and the potential's lowest. The second ended lower, by 0.6 kJ/mol.", "ligand_atoms_at_bonding_distance": "Al has 4 O; Al has 2 N and 4 O", "dipole_D": 5.63, "structure_Å": "Al 1.560 0.669 -1.822; Al -0.260 -0.112 0.304; F -2.420 0.768 4.954; F -1.030 -0.884 4.551; F -0.260 1.153 4.802; F -3.762 -3.421 2.266; F -4.248 -1.380 1.613; F -3.958 -2.963 0.123; O 1.109 1.949 -2.866; O 3.045 -0.166 -1.986; O -0.336 0.282 2.120; O -1.776 -1.189 0.347; O 0.135 -0.449 -1.556; O 1.246 1.042 -0.057; N -1.652 1.405 -0.054; N 0.878 -1.737 0.958; C -3.813 3.051 -0.754; C 2.539 -3.598 2.242; C -2.790 2.792 -1.669; C 3.071 -2.671 1.341; C -3.715 2.517 0.518; C 1.172 -3.608 2.452; C -2.500 1.280 2.245; C -1.089 -2.820 1.946; C -1.746 1.967 -1.278; C 2.209 -1.768 0.736; C -2.613 1.711 0.877; C 0.334 -2.689 1.784; C -1.399 0.668 2.770; C -2.013 -2.132 1.215; C -1.292 0.426 4.268; C -3.491 -2.478 1.318; C 1.842 2.020 -5.184; C -0.102 3.367 -4.349; C 2.225 3.951 -3.622; C 4.172 -1.206 -3.849; C 5.036 0.931 -2.849; C 5.143 -1.204 -1.538; C -1.895 -1.146 -2.742; C -0.197 -2.844 -1.941; C 0.350 -1.290 -3.820; C 2.535 1.420 1.995; C 0.864 3.130 1.162; C 2.992 2.724 -0.083; C 1.279 2.801 -3.989; C 4.325 -0.396 -2.555; C -0.413 -1.439 -2.505; C 1.901 2.077 0.768; H -4.668 3.672 -1.029; H 3.184 -4.309 2.762; H -2.801 3.205 -2.678; H 4.137 -2.631 1.118; H -4.477 2.718 1.272; H 0.712 -4.333 3.125; H -3.320 1.537 2.912; H -1.438 -3.579 2.644; H -0.936 1.741 -1.974; H 2.597 -1.029 0.034; H 1.997 2.686 -6.047; H 1.150 1.221 -5.489; H 2.808 1.562 -4.926; H -0.505 3.943 -3.501; H -0.799 2.545 -4.580; H -0.045 4.030 -5.226; H 3.218 3.565 -3.344; H 1.820 4.518 -2.769; H 2.350 4.645 -4.468; H 3.574 -0.650 -4.588; H 3.669 -2.163 -3.641; H 5.155 -1.424 -4.296; H 4.438 1.547 -3.536; H 5.196 1.502 -1.922; H 6.019 0.753 -3.314; H 4.646 -2.166 -1.335; H 5.227 -0.644 -0.592; H 6.158 -1.407 -1.913; H -2.467 -1.188 -1.807; H -2.307 -1.892 -3.439; H -2.022 -0.151 -3.197; H 0.873 -3.013 -1.738; H -0.532 -3.591 -2.678; H -0.763 -3.001 -1.014; H 0.216 -0.279 -4.231; H -0.033 -2.012 -4.557; H 1.423 -1.483 -3.678; H 3.012 2.195 2.617; H 3.315 0.706 1.687; H 1.787 0.896 2.602; H 1.359 3.946 1.711; H 0.083 2.709 1.809; H 0.391 3.555 0.262; H 2.566 3.194 -0.981; H 3.738 1.976 -0.387; H 3.507 3.503 0.500"}}}, "run_times": ["r²SCAN single point on a molecule, to choose its spin, in VASP (94 atoms): 105 s on 32 vCPUs (AMD EPYC).", "rev-vdW-DF2 relaxation of a crystal and its cell in VASP (376 atoms): 5,080 s on 32 vCPUs (Intel Xeon).", "single points on a crystal, up to r²SCAN+rVV10, in VASP (376 atoms): 2,866 s on 32 vCPUs (AMD EPYC).", "single points on a crystal, up to PBE0, in VASP (376 atoms): 18,127 s on 32 vCPUs (AMD EPYC).", "rev-vdW-DF2 single point on a molecule in its crystal's shape, in VASP (94 atoms): 202 s on 32 vCPUs (AMD EPYC).", "a search of a molecule's shapes, with the learned potential OrbMol-v2 (94 atoms): 602 s on 8 vCPUs (AMD EPYC).", "rev-vdW-DF2 relaxation of a molecule in VASP, 2 runs (94 atoms): 2,677 to 3,181 s each on 32 vCPUs (AMD EPYC).", "single points on a molecule, up to r²SCAN+rVV10, in VASP (94 atoms): 1,088 s on 32 vCPUs (AMD EPYC).", "single points on a molecule, up to PBE0, in VASP (94 atoms): 4,591 s on 32 vCPUs (Intel Xeon)."]}